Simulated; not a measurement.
{"material": "amorphous SiO₂/largely crystalline HfO₂ with an oxide layer of 75% Y and 25% Ta", "family": "dipole layers between amorphous silica and largely crystalline hafnia", "design": {"dopant": "Y", "codopant": "Ta", "share": 25}, "added_cations_1e14_per_cm2": {"Ta": 1.81, "Y": 5.44}, "method": "Learned potentials made this structure. NEP89 quenched the two films, and PET-MAD relaxed them, and then, with every mass set to 25 u, melted the middle of the stack at 5000 K, held it at 3200 K for 4.5 ps, cooled it to 1400 K in 9 ps and then to 100 K, and relaxed it. r²SCAN at 500 eV (PAW, Γ point, dipole correction) then relaxed it for up to 12 steps, towards 0.12 eV/Å. Atoms tagged 0 stayed where the potentials put them, and those tagged 2 moved as one body. The undoped stacks' and crystalline oxides' values were calculated beforehand in the DFT code, with the same PAW files. A threshold shift is the vacuum step of a blank, which is the same stack with a layer of HfO₂, less this stack's.", "check_against_measurements": "This method missed its check: for six elements, differences between mean shifts were 0.32 V off, where 0.25 was allowed and predicting no change gives 0.44. That supports a large change's direction, and not its size. The other quantities are unchecked. Measured with Y alone, in other stacks: −0.14 V for 0.1 nm of its oxide, and −0.22 V for 0.7 nm (Zheng et al., IEEE Transactions on Electron Devices, 2022).", "limits": "There is no silicon channel, gate metal or fixed charge, and the layer was put at the interface by hand. The potentials have no explicit long-range electrostatics. PET-MAD's energies favour large dipoles more than r²SCAN's do, so it probably exaggerates differences between layers. The slab's free faces can set its gap. The melt's height is fixed by an assumed volume for each oxide, which the added thickness mostly repeats.", "note": "This is one small glass. Its step scatters from glass to glass by 0.6 to 1.2 V, depending on the layer, so only the mean of many is a prediction. A state's shares are as the DFT code divides it among the atoms, and another division would give other shares.", "zero_of_the_shifts": "The blank only adds HfO₂ to HfO₂, which should shift nothing, yet its vacuum step lies 0.26 ± 0.05 V from that of the stack with no layer, for an unknown cause. So the zero of these shifts is unsure by about that much, and those from the blank were mostly more negative than the measured ones. This layer's mean shift is negative from the blank and positive from the stack with no layer, so the calculation doesn't show which way it moves a threshold.", "threshold_shift_of_all_cells_V": {"mean": -0.205, "standard_error": 0.072, "cells": 128, "mean_from_the_stack_with_no_layer": 0.06}, "r2SCAN": {"vacuum_step_hafnia_less_silica_eV": -0.135, "slab_gap_eV": 3.702, "highest_filled_state_shares": {"O": 0.95, "Si": 0.0, "Hf": 0.05, "Y": 0.0, "Ta": 0.0}, "lowest_empty_state_shares": {"O": 0.34, "Si": 0.01, "Hf": 0.04, "Y": 0.04, "Ta": 0.57}, "threshold_shift_V": -0.863, "largest_force_left_eV_per_angstrom": 0.09, "dopants": {"Ta": {"effective_coordination_number": 4.34, "oxygen_bond_angstrom": 1.914, "share_of_its_oxygens_on_Si": 0.3, "share_of_its_oxygens_on_Hf": 0.5}, "Y": {"effective_coordination_number": 5.46, "oxygen_bond_angstrom": 2.277, "share_of_its_oxygens_on_Si": 0.35, "share_of_its_oxygens_on_Hf": 0.58}}, "Si_O_Si_bridges": 42, "oxygens_on_one_Si": 11, "O_O_bonds": 0}, "structure_from_the_learned_potentials": {"cell_angstrom": [10.5, 10.5, 29.0], "elements": "O O Si Si Si Si O Si O O O Si O O O O O O O O Si Si Si Si O O O O O O O Si O O O O O O Si O Si O O O Si Si Si Si O O Si Si Si O O O Si O O O O O O Si Si Si O O O O O O Hf O O O Hf O Hf O O Hf Hf O Hf O O O O Hf O Hf Hf O O O O O O O O O O O O O O O O Hf O O Hf Hf O Hf O O O O Hf Hf Hf O Hf Hf Hf Hf O O O O O O Hf O O O O Hf Hf O O Hf O Y O Ta O O O Y O O Y O Y Y O O Ta O O O Y O", "tags": "0100001111100111010100100100001000100110110110111110111110110001001100001121112222212221222111221122212121111112122221121212122112112221121121211111111111111111111111", "positions_angstrom": [[1.488, 1.186, 6.847], [3.718, 0.999, 10.328], [5.208, 3.607, 6.191], [2.001, 6.512, 8.412], [0.108, 1.765, 7.542], [2.524, 10.424, 6.621], [8.411, 5.612, 11.613], [8.807, 0.628, 11.804], [9.92, 2.901, 14.745], [1.412, 1.073, 11.521], [7.322, 1.154, 12.125], [10.142, 4.735, 7.842], [2.964, 9.984, 8.14], [9.041, 7.459, 9.699], [4.624, 9.184, 9.69], [9.333, 0.075, 13.222], [0.076, 7.246, 5.048], [5.614, 9.349, 12.95], [6.92, 10.474, 6.06], [4.614, 7.339, 11.447], [5.449, 0.636, 6.394], [6.545, 5.991, 6.333], [4.343, 5.57, 11.406], [3.738, 6.014, 6.056], [5.057, 3.62, 7.808], [1.862, 1.87, 14.802], [7.717, 6.801, 5.577], [5.443, 2.107, 5.714], [2.614, 6.814, 5.224], [1.752, 9.341, 5.69], [2.52, 7.27, 9.731], [5.653, 4.68, 8.871], [9.348, 0.839, 7.032], [1.266, 7.563, 7.416], [6.947, 8.48, 10.744], [9.539, 5.99, 7.021], [3.376, 6.123, 7.641], [0.804, 4.824, 13.27], [9.365, 5.993, 10.334], [9.103, 8.836, 6.163], [3.546, 8.263, 10.446], [0.385, 1.769, 9.132], [10.342, 3.314, 7.061], [2.54, 9.871, 15.583], [8.595, 3.739, 15.164], [9.23, 7.217, 5.977], [2.841, 0.336, 11.59], [6.094, 8.117, 12.064], [4.507, 5.342, 9.822], [9.253, 4.777, 9.238], [0.522, 2.155, 10.696], [4.172, 0.146, 9.019], [1.263, 4.998, 11.765], [6.784, 7.003, 12.985], [6.583, 3.846, 9.871], [0.352, 6.084, 10.97], [8.141, 6.11, 13.183], [7.96, 9.428, 8.257], [9.539, 2.043, 11.346], [8.99, 10.049, 10.591], [6.523, 4.466, 5.765], [3.907, 4.44, 5.628], [3.986, 0.092, 5.874], [8.215, 8.87, 9.781], [1.427, 7.761, 5.799], [8.323, 10.082, 6.83], [5.344, 4.824, 12.341], [5.42, 10.189, 15.503], [5.176, 6.732, 5.866], [1.083, 5.178, 8.452], [6.45, 5.825, 7.984], [5.37, 0.556, 8.013], [7.212, 1.648, 19.731], [3.931, 5.152, 17.948], [7.452, 4.366, 22.13], [5.804, 5.097, 16.169], [5.728, 9.395, 17.677], [9.185, 5.685, 20.277], [7.453, 8.147, 23.509], [0.457, 6.9, 21.927], [3.952, 4.372, 22.139], [5.703, 5.482, 22.413], [3.951, 8.15, 23.515], [2.107, 6.55, 16.329], [5.703, 0.238, 22.422], [0.452, 4.371, 22.139], [9.202, 1.601, 23.902], [5.716, 0.442, 20.392], [2.201, 1.606, 23.909], [3.952, 2.902, 23.533], [5.703, 1.603, 23.899], [2.038, 4.596, 18.524], [7.433, 7.141, 19.833], [0.162, 3.451, 19.204], [2.203, 9.298, 23.946], [2.202, 4.05, 23.952], [4.071, 0.234, 18.135], [0.659, 0.749, 17.8], [9.199, 4.046, 23.951], [0.455, 9.625, 22.129], [3.945, 1.653, 21.946], [6.077, 8.404, 19.312], [2.201, 6.856, 23.893], [8.785, 0.466, 15.865], [7.451, 1.648, 21.944], [1.589, 8.38, 18.911], [2.185, 0.475, 20.353], [5.969, 5.588, 20.185], [4.193, 8.064, 17.045], [5.862, 4.591, 18.51], [7.934, 4.582, 13.818], [3.94, 6.901, 21.929], [0.624, 1.56, 19.657], [0.454, 8.148, 23.514], [5.704, 9.294, 23.941], [2.202, 0.244, 22.427], [7.452, 9.621, 22.123], [1.568, 3.672, 16.779], [0.263, 5.966, 18.135], [3.951, 9.625, 22.129], [4.049, 6.294, 16.044], [0.452, 2.901, 23.534], [1.418, 3.74, 14.845], [9.204, 6.851, 23.881], [9.21, 4.631, 18.496], [9.202, 5.482, 22.413], [2.202, 5.488, 22.418], [0.411, 7.11, 19.834], [7.074, 0.448, 18.178], [5.706, 4.048, 23.952], [9.176, 8.183, 19.344], [2.595, 2.646, 18.983], [5.701, 6.854, 23.88], [0.454, 1.653, 21.946], [7.452, 2.899, 23.53], [1.91, 5.645, 20.228], [9.203, 0.816, 19.968], [9.201, 9.291, 23.939], [5.383, 2.831, 19.43], [1.954, 8.396, 17.009], [9.204, 0.238, 22.422], [7.469, 8.597, 16.865], [7.451, 6.895, 21.925], [3.988, 1.336, 19.82], [9.078, 6.922, 14.153], [7.172, 0.738, 14.453], [0.024, 8.737, 16.406], [5.239, 3.519, 15.11], [3.546, 4.491, 14.843], [9.044, 4.774, 16.333], [2.615, 9.238, 11.315], [9.079, 10.033, 17.842], [3.436, 0.318, 13.08], [2.8, 5.485, 11.786], [6.912, 3.366, 11.877], [4.02, 7.666, 14.408], [2.668, 1.517, 16.882], [8.947, 7.116, 16.298], [7.687, 3.346, 18.693], [4.634, 2.413, 16.377], [4.099, 9.514, 14.391], [5.658, 2.452, 13.629], [7.302, 2.825, 15.502], [7.57, 5.97, 18.159], [0.122, 0.407, 14.932], [1.168, 3.599, 10.925]]}, "structure_after_r2SCAN": {"cell_angstrom": [10.5, 10.5, 29.0], "elements": "O O Si Si Si Si O Si O O O Si O O O O O O O O Si Si Si Si O O O O O O O Si O O O O O O Si O Si O O O Si Si Si Si O O Si Si Si O O O Si O O O O O O Si Si Si O O O O O O Hf O O O Hf O Hf O O Hf Hf O Hf O O O O Hf O Hf Hf O O O O O O O O O O O O O O O O Hf O O Hf Hf O Hf O O O O Hf Hf Hf O Hf Hf Hf Hf O O O O O O Hf O O O O Hf Hf O O Hf O Y O Ta O O O Y O O Y O Y Y O O Ta O O O Y O", "tags": "0100001111100111010100100100001000100110110110111110111110110001001100001121112222212221222111221122212121111112122221121212122112112221121121211111111111111111111111", "positions_angstrom": [[1.488, 1.186, 6.847], [3.752, 0.996, 10.338], [5.208, 3.607, 6.191], [2.001, 6.512, 8.412], [0.108, 1.765, 7.542], [2.524, 10.424, 6.621], [8.386, 5.658, 11.577], [8.794, 0.628, 11.76], [9.57, 2.98, 14.562], [1.424, 1.114, 11.473], [7.309, 1.164, 12.092], [10.142, 4.735, 7.842], [2.964, 9.984, 8.14], [8.972, 7.477, 9.66], [4.623, 9.178, 9.662], [9.326, -0.07, 13.083], [0.076, 7.246, 5.048], [5.511, 9.361, 12.964], [6.92, 10.474, 6.06], [4.584, 7.354, 11.405], [5.449, 0.636, 6.394], [6.545, 5.991, 6.333], [4.288, 5.594, 11.396], [3.738, 6.014, 6.056], [5.057, 3.62, 7.808], [1.5, 1.778, 14.636], [7.717, 6.801, 5.577], [5.443, 2.107, 5.714], [2.614, 6.814, 5.224], [1.752, 9.341, 5.69], [2.513, 7.284, 9.714], [5.653, 4.68, 8.871], [9.348, 0.839, 7.032], [1.266, 7.563, 7.416], [6.916, 8.56, 10.756], [9.539, 5.99, 7.021], [3.376, 6.123, 7.641], [0.64, 4.897, 13.142], [9.319, 6.024, 10.292], [9.103, 8.836, 6.163], [3.528, 8.281, 10.422], [0.365, 1.772, 9.123], [10.342, 3.314, 7.061], [2.277, 9.868, 15.476], [8.268, 3.782, 15.062], [9.23, 7.217, 5.977], [2.825, 0.35, 11.583], [6.022, 8.173, 12.045], [4.504, 5.336, 9.819], [9.23, 4.79, 9.214], [0.504, 2.18, 10.679], [4.172, 0.146, 9.019], [1.204, 5.052, 11.677], [6.702, 7.031, 12.922], [6.593, 3.855, 9.86], [0.328, 6.146, 10.859], [8.051, 6.147, 13.129], [7.96, 9.428, 8.257], [9.536, 2.053, 11.347], [8.974, 10.106, 10.502], [6.523, 4.466, 5.765], [3.907, 4.44, 5.628], [3.986, 0.092, 5.874], [8.184, 8.898, 9.778], [1.427, 7.761, 5.799], [8.323, 10.082, 6.83], [5.242, 4.833, 12.37], [5.221, 10.22, 15.435], [5.176, 6.732, 5.866], [1.083, 5.178, 8.452], [6.45, 5.825, 7.984], [5.37, 0.556, 8.013], [6.866, 1.731, 19.57], [3.685, 5.166, 17.767], [7.092, 4.475, 21.939], [5.502, 5.112, 15.935], [5.458, 9.494, 17.548], [8.833, 5.779, 20.108], [7.093, 8.256, 23.318], [0.098, 7.009, 21.737], [3.593, 4.481, 21.949], [5.343, 5.592, 22.222], [3.591, 8.259, 23.324], [1.893, 6.501, 16.517], [5.343, 0.348, 22.231], [0.093, 4.48, 21.948], [8.842, 1.71, 23.711], [5.362, 0.529, 20.194], [1.842, 1.715, 23.718], [3.592, 3.011, 23.342], [5.343, 1.712, 23.708], [1.716, 4.783, 18.222], [7.078, 7.235, 19.653], [-0.115, 3.585, 18.972], [1.843, 9.407, 23.755], [1.843, 4.16, 23.762], [3.718, 0.28, 17.971], [0.341, 0.836, 17.652], [8.839, 4.155, 23.76], [0.096, 9.734, 21.938], [3.585, 1.762, 21.755], [5.678, 8.459, 19.17], [1.841, 6.965, 23.702], [8.556, 0.427, 15.692], [7.091, 1.757, 21.753], [1.299, 8.481, 18.846], [1.836, 0.608, 20.165], [5.636, 5.67, 20.012], [3.963, 8.157, 16.716], [5.568, 4.654, 18.36], [7.692, 4.645, 13.725], [3.581, 7.01, 21.738], [0.3, 1.7, 19.477], [0.095, 8.257, 23.323], [5.345, 9.403, 23.75], [1.843, 0.353, 22.236], [7.093, 9.73, 21.932], [1.25, 3.719, 16.541], [-0.193, 6.134, 17.921], [3.591, 9.734, 21.939], [3.769, 6.246, 15.835], [0.093, 3.01, 23.343], [1.009, 3.629, 14.641], [8.844, 6.96, 23.69], [8.868, 4.697, 18.365], [8.843, 5.591, 22.222], [1.842, 5.597, 22.227], [0.051, 7.207, 19.673], [6.776, 0.533, 18.004], [5.346, 4.157, 23.761], [8.83, 8.292, 19.2], [2.292, 2.772, 18.749], [5.341, 6.963, 23.689], [0.094, 1.762, 21.756], [7.093, 3.008, 23.339], [1.539, 5.737, 19.976], [8.876, 0.941, 19.788], [8.842, 9.4, 23.748], [5.069, 2.91, 19.266], [1.772, 8.431, 16.99], [8.844, 0.347, 22.232], [7.215, 8.65, 16.804], [7.091, 7.004, 21.735], [3.639, 1.446, 19.636], [8.98, 6.916, 14.136], [6.932, 0.714, 14.344], [-0.149, 8.766, 16.315], [4.936, 3.53, 14.856], [3.246, 4.528, 14.654], [8.712, 4.794, 16.234], [2.584, 9.267, 11.257], [8.794, 10.129, 17.729], [3.342, 0.286, 13.099], [2.736, 5.534, 11.73], [6.826, 3.35, 11.869], [3.729, 7.597, 14.2], [2.346, 1.584, 16.729], [8.73, 7.159, 16.287], [7.371, 3.403, 18.523], [4.298, 2.419, 16.098], [3.879, 9.444, 14.414], [5.415, 2.414, 13.417], [6.99, 2.84, 15.34], [7.228, 6.046, 17.993], [-0.048, 0.13, 14.872], [1.138, 3.635, 10.863]]}, "run_times": ["melt and quench of 2 cells with the learned potential PET-MAD, 64 runs (166 atoms): 3,038 to 5,411 s each on 4 vCPUs (AMD EPYC).", "r²SCAN relaxation, 128 runs (166 atoms): 117 to 782 s each on 16 vCPUs (AMD EPYC, Intel Xeon).", "HSE06 single point, 4 runs (166 atoms): 373 to 841 s each on 16 vCPUs (AMD EPYC, Intel Xeon)."]}